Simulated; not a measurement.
{"formula": "HfTa3Mn4", "space_group": "P4/mmm", "property": "relaxed structure and formation energy", "method": {"name": "r²SCAN", "program": "our DFT code", "known_error": "On magnetic metals in our tests, it missed measured formation enthalpies by 0.08 eV per atom and volumes by 2% on average. Its competing phases and elements may have used any of our builds. Put on one zero, their energies agreed within 0.13 meV per atom in nine of ten, but about one magnetic run in fifty ended in another state."}, "notes": ["A learned potential took the relaxation's first steps, and DFT finished it. No distortion of lower symmetry was looked for, except any that an order of spins or orbitals brings, so the crystal may be unstable against one.", "The values with spin–orbit coupling rest on a further run, with no atom moved and the spins started along c. All the others leave it out. In our tests on six compounds, our DFT code and VASP differed by 0.01 eV per atom on average in the coupling's effect on the formation energy.", "The hull is built from a list of measured and predicted phases of these elements, in the same method. Most of those were relaxed by a learned potential and then loosely by DFT, which in a few left the potential's cell as it was.", "In our tests the cohesive energies of 22 transition metals missed by 0.4 eV per atom on average, and a compound carries its elements' errors in proportion.", "The states at the Fermi level are averaged over about 0.1 eV.", "A label such as Ta1 counts that element's sites, in the structure's order.", "The formation energy is relative to hcp Hf, bcc Ta and antiferromagnetic δ-Mn (lower in r²SCAN than its usual form).", "Our list of phases has no other structure of this formula, so none was compared."], "caution": "Some of these results are doubtful; see the notes after them.", "values": {"formation_energy_eV_per_atom": -0.09, "energy_above_hull_meV_per_atom": 49, "cohesive_energy_eV_per_atom": 5.48, "band_gap_eV": 0.0, "states_at_fermi_level_per_eV_per_atom": 0.56, "unenhanced_sommerfeld_coefficient_mJ_per_K2_per_mol_of_atoms": 1.33, "density_g_per_cm3": 13.52, "volume_Å3_per_atom": 14.44, "magnetic_order": "ferromagnetic", "kind_of_order_is_decided_in_this_method": false, "net_moment_μB_per_formula_unit": 0.23, "formation_energy_with_spin_orbit_eV_per_atom": -0.105, "band_gap_with_spin_orbit_eV": 0.0, "states_at_fermi_level_with_spin_orbit_per_eV_per_atom": 0.59, "dimensions_of_bonding": 3, "is_polar": false, "nearest_neighbours_Å": {"Ta–Mn": 2.61, "Hf–Mn": 2.72}, "neighbours": {"Hf": "8 Mn at 2.72 Å, 4 Hf at 3.06 Å and 2 Ta at 3.10 Å", "Ta1": "8 Mn at 2.64 Å and 6 Ta (2 at 3.05 and 4 at 3.06 Å)", "Ta2": "8 Mn (4 at 2.61 and 4 at 2.66 Å), 5 Ta (1 at 3.05 and 4 at 3.06 Å) and 1 Hf at 3.10 Å", "Mn1": "4 Ta at 2.61 Å, 4 Hf at 2.72 Å and 5 Mn (1 at 3.00 and 4 at 3.06 Å)", "Mn2": "8 Ta (4 at 2.64 and 4 at 2.66 Å) and 6 Mn (1 at 3.00, 1 at 3.01 and 4 at 3.06 Å)"}, "lowest_mixture_of_other_formulas": [{"formula": "TaMn", "space_group": "Pm-3m", "share_of_atoms": 0.5, "formation_energy_eV_per_atom": -0.131, "structure_is_by_analogy": true}, {"formula": "HfMn2", "space_group": "P6_3/mmc", "share_of_atoms": 0.375, "formation_energy_eV_per_atom": -0.192, "structure_is_from": "the Materials Project"}, {"formula": "Ta", "space_group": "P-42_1m", "share_of_atoms": 0.125, "formation_energy_eV_per_atom": -0.01, "lies_below_the_elements_reference": true, "structure_is_from": "the Materials Project"}], "energy_above_that_mixture_meV_per_atom": 49}, "structure": {"cell": {"a": 3.064, "c": 12.305}, "sites": [["Hf", "1a", 0, 0, 0], ["Ta", "1b", 0, 0, 0.5], ["Ta", "2g", 0, 0, 0.2519], ["Mn", "2h", 0.5, 0.5, 0.1341], ["Mn", "2h", 0.5, 0.5, 0.3779]], "relaxed_in": "r²SCAN", "before_relaxation": {"source": "a calculated one from the Alexandria database", "space_group": "P4/mmm", "cell": {"a": 3.08, "c": 12.367}, "sites": [["Hf", "1a", 0, 0, 0], ["Ta", "1b", 0, 0, 0.5], ["Ta", "2g", 0, 0, 0.2517], ["Mn", "2h", 0.5, 0.5, 0.1333], ["Mn", "2h", 0.5, 0.5, 0.3776]]}}, "notes_on_the_results": {"notes": ["The relaxed crystal is itself among the listed phases, one from Alexandria.", "The magnetic order is undecided, since the lowest states are too close to rank with confidence. DFT often gives a metal weak moments that the real one lacks, so this one's may not be real."]}, "run_times": {"relaxation_and_ground_state": ["The learned potential PET-OMat, first guess at the structure, which DFT may not use (8 atoms): 9 s on 4 vCPUs (AMD EPYC).", "Our DFT code, r²SCAN single point, 16 runs: from 7 s (8 atoms, 256 k-points, light settings) to 59 s (16 atoms, 128 k-points, spin-polarised, light settings) on 4 vCPUs (AMD EPYC), summing to 6.6 min.", "Our DFT code, r²SCAN relaxation, 4 runs (8 atoms, spin-polarised): from 13 s (324 k-points, 4 steps) to 33 s (256 k-points, 8 steps) on 16 vCPUs (AMD EPYC), summing to 87 s.", "Our DFT code, r²SCAN single point, 2 runs (spin-polarised, light settings): 32 s (8 atoms, 256 k-points) and 5.5 min (16 atoms, 128 k-points) on 4 vCPUs (AMD EPYC).", "Our DFT code, r²SCAN single point with band energies (8 atoms, 768 k-points, bands at 196 k-points, spin-polarised): 17 s on 16 vCPUs (AMD EPYC).", "Our DFT code, r²SCAN single point with density of states, 2 runs (8 atoms, 200 k-points, 1,600-point k-mesh for the density of states, spin-polarised): 14 to 20 s each on 16 vCPUs (AMD EPYC).", "Our DFT code, r²SCAN+SOC single point with density of states (8 atoms, 200 k-points, 1,600-point k-mesh for the density of states): 40 s on 16 vCPUs (AMD EPYC).", "Together these used 99 vCPU-minutes."]}}